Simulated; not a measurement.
{"formula": "Pd5AuP", "space_group": "P4/mmm", "property": "Mössbauer parameters", "of": {"nucleus": "197Au"}, "method": {"name": "r²SCAN", "program": "dft", "known_error": "Those of linear gold(I) were 11 to 38% too small, and those of square-planar gold(III) up to 1.9 mm/s off, most of all where the measured one is near zero."}, "notes": ["Spin–orbit coupling is left out, which can move the gradients at and beside Au. In our tests it moved some heavy elements' by next to nothing, and Bi's in Bi₂Se₃ by over half."], "structure": {"cell": {"a": 3.931, "c": 6.936}, "sites": [["Pd", "1a", 0, 0, 0], ["Pd", "4i", 0, 0.5, 0.3], ["Au", "1c", 0.5, 0.5, 0], ["P", "1b", 0, 0, 0.5]], "relaxed_in": "r²SCAN", "starting_structure": "a calculated one, made by putting other elements into a structure from the Materials Project or the Crystallography Open Database and relaxing it with the learned potential PET-OMat"}, "values": {"sites": {"Au": {"isomer_shift_mm_per_s": null, "quadrupole_splitting_mm_per_s": 0.27, "Vzz_1e21_V_per_m2": 2.53, "asymmetry": 0, "Vzz_axis": "along c"}}}, "ground_state": {"method": "r²SCAN", "program": "dft", "energy_above_hull_meV_per_atom": 0, "magnetic_order": "none"}, "notes_on_the_results": {"notes": ["The parameters are for atoms at rest. Velocities are for the γ ray of 77.3 keV. The splitting has the sign of eQVzz, for the ground level's tabulated quadrupole moment Q of +547 mb (Stone, IAEA, INDC(NDS)-0833, 2021).", "At Au the isomer shift comes out as +1.10 mm/s.", "At Au, a coarser mesh of k-points changes the quadrupole splitting by 0.02 mm/s.", "By Löwdin's projections in the DFT code, Au's d orbitals hold 9.72 electrons, and dxy + dx²−y² − (dxz + dyz)/2 − dz² is +0.01, with z along the axis of Vzz. These counts move charge from anions to cations, so they compare only between sites with like neighbours, and to about 0.03 electron. A positive imbalance makes Vzz more positive, but uneven p orbitals, which aren't counted, often outweigh it.", "The isomer shift is against a source in Pt, from the density at the nucleus by a straight line that is fitted to the measured shifts of 12 sites. It misses those by nearly a fifth of their range, so the shift isn't given as a value."]}, "run_times": {"this_property": ["r²SCAN single point with electric field gradients (7 atoms, 3,600 k-points): 92 s on 4 vCPUs (Intel Xeon).", "r²SCAN single point with electric field gradients on a coarser k-mesh as a check (7 atoms, 1,728 k-points): 44 s on 4 vCPUs (Intel Xeon).", "r²SCAN single point (7 atoms, 810 k-points): 21 s on 4 vCPUs (AMD EPYC).", "Together these used 10 vCPU-minutes."]}}